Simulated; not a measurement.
{"formula": "TlAgHg2S4", "space_group": "I-42m", "property": "relaxed structure and formation energy", "method": {"name": "r²SCAN+rVV10", "program": "dft"}, "notes": ["A learned potential took the relaxation's first steps, and DFT finished it. No distortion of lower symmetry was looked for, except any that an order of spins or orbitals brings, so the crystal may be unstable against one.", "The values with spin–orbit coupling rest on a further run, with no atom moved. All the others leave it out.", "The hull is built from a list of measured and predicted phases of these elements, in the same method. Most of those were relaxed by a learned potential and then loosely by DFT, which in a few left the potential's cell as it was.", "In our tests the cohesive energies of 22 transition metals missed by 0.4 eV per atom on average, and a compound carries its elements' errors in proportion.", "Without spin–orbit coupling, which lowers free atoms of Tl, Pb, Bi and Po, the cohesive energy is too high.", "Our list of phases has no other structure of this formula, so none was compared.", "r²SCAN+rVV10 puts Cu's and Ag's filled d levels too high, so such a compound's gap is typically 0.6 to 1.1 eV too narrow, and can close."], "caution": "Some of these results are doubtful; see the notes after them.", "structure": {"cell": {"a": 5.9, "c": 11.692}, "sites": [["Tl", "2a", 0, 0, 0], ["Ag", "2b", 0, 0, 0.5], ["Hg", "4d", 0, 0.5, 0.25], ["S", "8i", 0.2476, 0.2476, 0.3763]], "relaxed_in": "r²SCAN+rVV10", "before_relaxation": {"source": "a calculated one from the Alexandria database", "space_group": "I-42m", "cell": {"a": 5.987, "c": 11.908}, "sites": [["Tl", "2a", 0, 0, 0], ["Ag", "2b", 0, 0, 0.5], ["Hg", "4d", 0, 0.5, 0.25], ["S", "8i", 0.2471, 0.2471, 0.3766]]}}, "values": {"formation_energy_eV_per_atom": -0.2, "energy_above_hull_meV_per_atom": 36, "cohesive_energy_eV_per_atom": 2.61, "band_gap_eV": 0.0, "states_at_fermi_level_per_eV_per_atom": 0.004, "unenhanced_sommerfeld_coefficient_mJ_per_K2_per_mol_of_atoms": 0.01, "density_g_per_cm3": 6.87, "volume_Å3_per_atom": 25.44, "magnetic_order": "none", "formation_energy_with_spin_orbit_eV_per_atom": -0.202, "band_gap_with_spin_orbit_eV": 0.0, "states_at_fermi_level_with_spin_orbit_per_eV_per_atom": 0.002, "dimensions_of_bonding": 3, "is_polar": false, "nearest_neighbours_Å": {"Ag–S": 2.52, "Tl–S": 2.55, "Hg–S": 2.56}, "neighbours": {"Tl": "4 S at 2.55 Å [TlS₄ tetrahedron]", "Ag": "4 S at 2.52 Å [AgS₄ tetrahedron]", "Hg": "4 S at 2.56 Å [HgS₄ tetrahedron]", "S": "1 Ag at 2.52 Å, 1 Tl at 2.55 Å and 2 Hg at 2.56 Å"}, "lowest_mixture_of_other_formulas": [{"formula": "Tl2Hg3S4", "space_group": "C2/c", "share_of_atoms": 0.469, "formation_energy_eV_per_atom": -0.31, "structure_is_from": "the Materials Project"}, {"formula": "AgS2", "space_group": "Pa-3", "share_of_atoms": 0.25, "formation_energy_eV_per_atom": -0.093, "structure_is_by_analogy": true}, {"formula": "HgS", "space_group": "P3_221", "share_of_atoms": 0.188, "formation_energy_eV_per_atom": -0.242, "structure_is_from": "the Materials Project"}, {"formula": "Tl2Ag4S3", "space_group": "Pmmn", "share_of_atoms": 0.094, "formation_energy_eV_per_atom": -0.235, "structure_is_by_analogy": true}], "energy_above_that_mixture_meV_per_atom": 36}, "notes_on_the_results": {"notes": ["The states at the Fermi level are averaged over about 0.1 eV. The mesh of k-points doesn't resolve so few, so they and the Sommerfeld coefficient are only rough.", "Through its 4 S, Tl shares corners with 4 Ag and 8 Hg. Through its 4 S, Ag shares corners with 4 Tl and 8 Hg. Through its 4 S, Hg shares corners with 4 Tl, 4 Ag and 4 Hg (Hg–S–Hg 109°).", "The formation energy is relative to hcp Tl, fcc Ag, solid Hg and orthorhombic S₈.", "No lower state came from starting with parallel spins.", "Any gap is under 0.05 eV, as the valence and conduction bands touch or nearly do. They are at most 0.01 eV apart.", "With spin–orbit coupling any gap is at most 0.03 eV."], "on_the_method": {"known_error": "On compounds with a large volume per atom in our tests, it missed measured formation enthalpies by 0.06 eV per atom and volumes by 1.7% on average. Its competing phases and elements may have used any of our builds. Put on one zero, their energies agreed within 0.13 meV per atom in nine of ten, but about one magnetic run in fifty ended in another state."}}, "run_times": {"relaxation_and_ground_state": ["The learned potential PET-MAD, first guess at the structure, which DFT may not use (8 atoms): 14 s on 4 vCPUs (Intel Xeon).", "r²SCAN+rVV10 single point, 5 runs (8 atoms): from 7 s (147 k-points, light settings) to 14 s (147 k-points, spin-polarised, light settings) on 4 vCPUs (Intel Xeon), summing to 57 s.", "r²SCAN+rVV10 relaxation (8 atoms, 200 k-points, 5 steps): 10 s on 16 vCPUs (Intel Xeon).", "r²SCAN+rVV10 single point with band energies, 2 runs (8 atoms, 245 k-points): 9 s (bands at 105 k-points) and 31 s (bands at 337 k-points) on 16 vCPUs (Intel Xeon).", "r²SCAN+rVV10 single point with band energies, 3 runs (8 atoms, 245 k-points): from 12 s (bands at 14 k-points) to 32 s (bands at 26 k-points) on 4 vCPUs (Intel Xeon), summing to 58 s.", "r²SCAN+rVV10 single point with density of states (8 atoms, 5×5×5 k-mesh, 10×10×10 k-mesh for the density of states): 12 s on 16 vCPUs (Intel Xeon).", "r²SCAN+rVV10+SOC single point with density of states (8 atoms, 5×5×5 k-mesh, 10×10×10 k-mesh for the density of states): 68 s on 16 vCPUs (Intel Xeon).", "r²SCAN+rVV10+SOC single point with band energies, 2 runs (8 atoms, 5×5×5 k-mesh): 11 s (bands at 10 k-points) and 13 s (with a search for the band edges over many further k-points) on 16 vCPUs (Intel Xeon).", "Together these used 50 vCPU-minutes."]}}